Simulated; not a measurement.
{"fragment": "CFO", "formula": "COF", "face": "Rh(211)", "about": "Part of a network of reactions for the thermal atomic layer deposition of Rh on itself. The slab was cut from the crystal at rev-vdW-DF2's lattice (a = 3.811 Å), and is 8.4 Å thick, with its lowest 50% of atoms held. It has (111) terraces three atoms wide, between (100) steps. In rev-vdW-DF2's tests of this slab with Cl, CO and an adatom, a finer k-mesh than the energies' moved an energy of adsorption by up to 0.02 eV (1.3%), a wider cell (where the site was the same) by 0.006 eV (0.4%), and more held layers by 0.03 eV (1.7%), where the percentages are of those energies' mean size. The clean slab has no moment in rev-vdW-DF2, but r²SCAN+rVV10 has a magnetic state that is 2 meV an atom lower, which isn't used.", "method": "Plane-wave PAW DFT. rev-vdW-DF2 made the structures and vibrations, from starts that learned potentials proposed, and r²SCAN+rVV10, optB88-vdW and RPBE are single points on those structures. optB88-vdW is close kin to rev-vdW-DF2, so their agreement shows little, and RPBE has no dispersion, so it binds large fragments too weakly. A star marks what is adsorbed. Each fragment is alone in its cell on a clean face, where a film that grows is crowded and rough. Energies are electronic, with no zero-point energy unless they say so. The slab is Rh72, with its lowest 36 atoms held, in a cell of 1.07 nm² by 25 Å, with a dipole correction. Its k-mesh is 2×2 shifted for structures and 3×3 for energies, which are extrapolated from a Gaussian smearing of 0.2 eV. Each energy had a search for lower electronic states. rev-vdW-DF2's also tested for a magnet, and the other methods have spin only where it found one. Free molecules and solids were relaxed in rev-vdW-DF2 too, in cells and meshes of their own, and each method has one cutoff for them and the slab. Atoms count as bonded within 1.22 times the sum of their covalent radii plus 0.1 Å, and hollows of different stacking aren't told apart. Wavenumbers are with the slab held still, so by the reduced mass the stretch of a bond to one of its atoms is too low, by up to about half where that atom is much the lighter.", "search": "The learned potential PET-MAD relaxed 112 starts, which were made by docking it at random sites. It then tried 64 changes to the lowest. Another learned potential relaxed 144 more starts. DFT relaxed 5 of the proposed structures.", "known_errors": ["Against 9 binding energies of H, O and small molecules on Ru, Rh and Ir, derived from measurements, the mean absolute error was 0.33 eV (29% of the mean size) in rev-vdW-DF2, 0.49 (43%) in r²SCAN+rVV10, 0.33 (29%) in optB88-vdW and 0.29 (25%) in RPBE. In rev-vdW-DF2, all of them were too strong. RPBE's error is mostly that of NH₃ and two alkanes, which it binds too weakly or not at all. In rev-vdW-DF2, 7 differences between them of over 0.2 eV (0.61 on average) were 25% off, and 100% had the right sign. So rev-vdW-DF2 missed our pass mark (0.2 eV and 25%, with differences under 50% off and 85% right in sign). Trends between faces are barely tested. No measured case had a halogen, a precursor or a large ligand, or was on Mo or a compound.", "A random 75 early fragments were searched again, about three times as hard and from another seed. In rev-vdW-DF2 that found a state over 0.1 eV lower (3% of a mean formation energy) in 6 of them, by at most 0.8 eV. The larger ones among them had had about 50 to 65 starts on PET-MAD, where later ones have 112."], "first_starts_that_became_something_else_on_PET-MAD": {"CO* + F*": 25}, "formation_energy_eV": {"reaction": "H2O(g) + CH4(g) + HF(g) → CFO* + 3.5 H2(g)", "rev-vdW-DF2": 1.31, "r²SCAN+rVV10": 1.38, "optB88-vdW": 1.22, "RPBE": 1.93, "range": "0.71 eV, 49% of their mean size (0.16 eV without RPBE)", "signs": "agree"}, "in_rev-vdW-DF2": {"bonded": "O to 1 Rh; C to 1 Rh", "bonds_to_the_slab_Å": {"O1–Rh(s)": [2.15], "C2–Rh(s)": [1.95]}, "own_bonds_Å": {"O1–C2": 1.24, "C2–F3": 1.35}, "bader_charge_e": -0.39, "bader_charges_e": {"O1": -1.07, "C2": 1.3, "F3": -0.62}, "work_function_eV": {"clean": 5.15, "with_it": 5.54}, "d_band_centre_of_the_bonded_atoms_when_clean_eV": -1.59, "largest_move_of_a_slab_atom_Å": 0.06, "wavenumbers_cm-1": "35 104 140 232 336 477 696 1039 1446", "poses_and_their_eV_above_it_on_the_structures_mesh": [["O to 1 Rh; C to 1 Rh", 0.0], ["O to 1 Rh; C to 2 Rh", 0.22], ["O to 1 Rh; C to 1 Rh", 0.23], ["O to 1 Rh; C to 2 Rh", 0.34]], "structure_Å": "O1 0.00 0.00 2.06; C2 0.94 -0.79 1.84; F3 1.60 -1.21 2.94; Rh(s) -0.64 0.37 0.04; Rh(s) 1.45 -1.37 0.06"}, "run_times": ["a search for a fragment's poses with the learned potential PET-MAD (75 atoms): 397 s on 16 vCPUs (AMD EPYC).", "relaxations with a learned potential, and not DFT (75 atoms): 20 s on one shared H100.", "rev-vdW-DF2 relaxation of a slab, 6 runs (72 to 75 atoms): 34 to 133 s each on 16 vCPUs (AMD EPYC, Intel Xeon).", "rev-vdW-DF2 single point on a slab, with a search for lower electronic states, 3 runs (72 to 75 atoms): 25 to 363 s each on 16 vCPUs (AMD EPYC).", "r²SCAN+rVV10 single point on a slab, with a search for lower electronic states, 2 runs (72 to 75 atoms): 122 to 250 s each on 16 vCPUs (AMD EPYC, Intel Xeon).", "optB88-vdW single point on a slab, with a search for lower electronic states, 2 runs (72 to 75 atoms): 38 to 68 s each on 16 vCPUs (AMD EPYC).", "RPBE single point on a slab, with a search for lower electronic states, 2 runs (72 to 75 atoms): 29 to 75 s each on 16 vCPUs (AMD EPYC, Intel Xeon).", "rev-vdW-DF2 force constants of an adsorbate by finite differences in the DFT code (75 atoms): 428 s on 16 vCPUs (AMD EPYC)."]}